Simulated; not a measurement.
{"formula": "Zn3Ta2O8", "space_group": "C2/c", "property": "quasiparticle band gap", "method": {"name": "G₀W₀ from r²SCAN with the DFT code's correction for the incomplete basis and the self-energy's off-diagonal terms, without phonons or spin–orbit coupling, but for the values that name the coupling", "program": "The DFT code, with the basis correction and the off-diagonal terms from", "known_error": "In our tests on 8 compounds of Zn, G₀W₀ from r²SCAN with the basis correction and the self-energy's diagonal alone missed 4 measured band gaps by 0.3 eV on average (by 11% in the median) and by 0.6 at worst, and was too wide in 3 and too narrow in 1. It lay from 0.13 eV below to 1.20 eV above the 4 measured optical gaps, which excitons can lower, and differed from them by 18% in the median. Spin–orbit coupling was included in those tests. This record also has the off-diagonal terms, which usually narrow the gaps of Zn's oxides. With them and with spin–orbit coupling, in 3 compounds of Zn, G₀W₀ from r²SCAN missed 3 measured band gaps by 0.2 eV on average (by 9% in the median) and by 0.3 at worst, and was too wide in 2 and too narrow in 1."}, "notes": ["For the gap with spin–orbit coupling, each band edge is moved as the coupling moves it in r²SCAN.", "Excitons absorb light below this gap: by some tens of meV in a covalent semiconductor, by up to several tenths of an eV in an oxide, and by 1 to 4 eV where molecular ions or separate groups, such as NO₂⁻ or VO₄³⁻, hold them.", "Coordinates of k are in the reciprocal axes of the conventional cell."], "caution": "Some of these results are doubtful; see the notes after them.", "values": {"band_gap_eV": 5.91, "gap_type": "direct, or nearly so", "valence_top_at": "Γ", "conduction_bottom_at": "Γ", "least_direct_gap_eV": 5.91, "numerical_error_eV": 0.25, "quasiparticle_weight_at_valence_top": 0.77, "quasiparticle_weight_at_conduction_bottom": 0.83, "gap_between_the_same_states_in_r²SCAN_eV": 4.27, "gap_between_the_same_states_with_bare_exchange_eV": 14.4, "band_gap_with_spin_orbit_eV": 5.91, "least_direct_gap_with_spin_orbit_eV": 5.91}, "measured": ["Measured: band gap 4.5 eV (powder, UV-Vis diffuse reflectance)."], "structure": {"cell": {"a": 8.866, "b": 8.41, "c": 9.504, "beta": 116.1}, "sites": [["Zn", "4e", 0, 0.2378, 0.25], ["Zn", "8f", 0.1579, 0.4778, 0.9954], ["Ta", "8f", 0.0813, 0.1424, 0.6272], ["O", "8f", 0.04, 0.1014, 0.1045], ["O", "8f", 0.0548, 0.3639, 0.5905], ["O", "8f", 0.15, 0.1345, 0.8552], ["O", "8f", 0.1968, 0.3767, 0.3547]], "relaxed_in": "r²SCAN", "starting_structure": "a calculated one from the Materials Project"}, "ground_state": {"method": "r²SCAN", "program": "dft", "energy_above_hull_meV_per_atom": 0, "band_gap_eV": 4.26, "band_gap_with_spin_orbit_eV": 4.25, "magnetic_order": "none"}, "notes_on_the_results": {"notes": ["Other k-points, in another valley or along a flat band, lie so near an edge in energy that whether the gap is direct is too close to tell. Taken at face value, the valence band is 0.01 eV lower at the zone-boundary point k = (0, 0, 0.5) than at Γ.", "On 24 k-points, with the screening and the empty bands cut off at 100 eV, G₀W₀'s gap is an unconverged 5.57 eV between the two states that form the edges with the basis correction, but before the bands mix. Extrapolating the mesh, from 9 and 24 points, changes that by −0.01 eV. The DFT code's own correction for the incomplete basis, taken from two further runs on that finer mesh, one without it and one with it and with the program's own choice of bands and screening cutoff, changes it by +0.42 eV. The self-energy's off-diagonal terms, which let the bands mix, are from one more run on that mesh, and change the gap by −0.07 eV. The numerical error is about ±0.25 eV, mostly from the basis. The basis's share of that error isn't measured for this crystal, but is taken as 40% of the correction, and at least 0.25 eV. That of the mixing isn't estimated, and is left out.", "Where r²SCAN mixes Zn's filled 3d levels into the valence top, the off-diagonal terms can undo part of that and raise the top, though no second code has checked by how much.", "The weights Z, the gaps between the same states and any remark on the bands' order are for the states before they mix.", "The compact d levels of Zn converge very slowly with the basis in GW, so where they form a band edge, the gap rests on the DFT code's correction for that basis, and may be off by a few tenths of an eV. Its accuracy isn't established for Zn, where the error may be larger.", "Spin–orbit coupling changes r²SCAN's gap by under 0.02 eV.", "The quasiparticle equation is linearised, but for the off-diagonal terms' effect, which is the difference between its roots with and without them. The weights Z are from the runs without the basis correction.", "The DFT code gives the quasiparticle levels and their correction for the basis, and our own scripts extrapolate them in k-points and interpolate them onto a denser mesh of k-points."]}, "run_times": {"this_property": ["G₀W₀@r²SCAN quasiparticle energies with their ground state, 2 runs (26 atoms, 833 bands, 100 eV screening cutoff): 11 s (9 k-points) and 37 s (24 k-points) on 16 vCPUs (AMD EPYC).", "r²SCAN single point with band energies (26 atoms, 32 k-points, bands at 7 k-points): 15 s on 4 vCPUs (Intel Xeon 6975P-C).", "G₀W₀@r²SCAN quasiparticle energies without the basis correction, with their ground state (26 atoms, 24 k-points, 833 bands, 100 eV screening cutoff): 2.5 min on 4 vCPUs (Intel Xeon).", "G₀W₀@r²SCAN quasiparticle energies with the basis correction, with their ground state (26 atoms, 24 k-points, 571 bands, 101 eV screening cutoff): 2.8 min on 4 vCPUs (Intel Xeon).", "G₀W₀@r²SCAN quasiparticle energies with the basis correction and off-diagonal terms, with their ground state (26 atoms, 24 k-points, 571 bands, 101 eV screening cutoff): 6.2 min on 4 vCPUs (Intel Xeon).", "r²SCAN+SOC single point with band energies (26 atoms, 32 k-points, with a search for the band edges over many further k-points): 4 s on one H100 GPU.", "Together these used 60 vCPU-minutes and 4 s of an H100."]}}